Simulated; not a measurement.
{"material": "amorphous Si₇₉Ca₁₅Al₆ oxynitride with 23% N", "family": "silicate glasses and oxynitrides", "design": {"base": "Si", "second": "Ca", "second_percent": 15, "third": "Al", "third_percent": 6, "fourth": null, "fourth_percent": 0, "nitrogen": 23}, "nominal_atomic_percent": {"Al": 2.28, "Ca": 5.7, "N": 14.26, "O": 47.75, "Si": 30.01}, "method": "One cell of this glass, which learned potentials quenched from the melt and DFT then relaxed. One cell's values scatter about the glass's. Springs kept the hot anions from pairing. So fast a quench leaves more disorder than a real glass has, and the composition may really crystallise or unmix. VASP then calculated the cells in r²SCAN+rVV10 at one k-point, without spin. A cell counts as relaxed if no force is over 0.15 eV/Å. A learned potential proposes how the ions follow a strain or a field, and directions in which it slides are pinned. That can leave one cell's modulus a fifth too high. The moduli are Voigt's averages, an upper bound. Neighbours are counted within 1.32 times the cation's usual distance to its three nearest anions, and their means are over the cations. The mean bond length averages each kind of bond's median. The formation energy is from the elements' crystals and molecules, whose runs had their own cutoff and k-meshes, with no correction. The electrons' responses are plain r²SCAN's. The spectrum is of independent electrons on a finer mesh, with the empty bands raised by HSE06's shift. Tauc's line is fitted where α is 30,000 to 200,000 per cm, and no gap is given where it ends well below the cells' lowest transitions. The index is at 633 nm, from ε∞ in a finite field, with that spectrum's dispersion.", "check_against_measurements": {"summary": "Against measurements on dense films and bulk glasses of oxides and oxynitrides, this method's mean error, and its root-mean-square error in a change, were: density 1% low and 5% (45 cases); Young's modulus 18% low and 21% (29 cases); index 1% high and 3% (34 cases); dielectric constant κ 3% low and 37% (76 cases); Tauc gap 13% low and 23% (31 cases, and 1 with no value). Over amorphous materials of all sorts, they were 1% high and 2% for 50 bond lengths, and 1% high and 13% for 53 coordination numbers. No formation energy or thermal conductivity was compared.", "properties": {"density": {"bar": "met", "least_change_taken_as_resolved": "12%"}, "Young's modulus": {"bar": "missed, with an error in a change of 21% (23% among films), against a bar of 11% and 64% for predicting no change", "least_change_taken_as_resolved": "26%"}, "refractive index": {"bar": "missed, with an error in a change of 4.1% among films, against a bar of 3.5% and 19% for predicting no change", "least_change_taken_as_resolved": "7%"}, "dielectric constant κ": {"bar": "missed, with an error in a change of 37% (45% among films), against a bar of 15% and 90% for predicting no change", "least_change_taken_as_resolved": "57%"}, "Tauc gap": {"bar": "missed, with an error in a change of 23%, against a bar of 9% and 39% for predicting no change", "least_change_taken_as_resolved": "26%"}, "mean bond length": {"bar": "missed, with an error in a change of 2.7% among films, against a bar of 2% and 22% for predicting no change", "least_change_taken_as_resolved": "4%"}, "mean coordination number": {"bar": "missed, with an error in a change of 13% (15% among films), against a bar of 10% and 69% for predicting no change", "least_change_taken_as_resolved": "17%"}}}, "atoms_in_the_cell": {"Al": 3, "Ca": 5, "N": 15, "O": 49, "Si": 31}, "density_g_per_cm3": 2.568, "youngs_modulus_gpa": 94.674, "mean_coordination": 4.282, "mean_bond_length_angstrom": 1.822, "formation_energy_ev_per_atom": -2.527, "bulk_modulus_gpa": 52.99, "shear_modulus_gpa": 39.374, "failures": [], "structure_from_the_learned_potential": {"cubic_cell_side_angstrom": 11.222, "positions_angstrom": {"Al": [[3.427, 5.174, 10.258], [1.144, 4.444, 1.278], [3.117, 0.874, 8.21]], "Ca": [[9.552, 7.664, 8.41], [9.306, 4.463, 0.235], [1.288, 6.388, 6.838], [2.056, 10.232, 6.148], [6.161, 3.128, 10.206]], "N": [[2.57, 0.18, 9.831], [7.541, 7.04, 9.574], [4.308, 3.827, 3.145], [2.77, 6.704, 9.528], [9.973, 7.341, 3.352], [5.905, 9.382, 5.582], [1.101, 5.999, 4.456], [6.971, 7.557, 4.038], [8.993, 1.282, 7.833], [5.368, 6.248, 2.118], [1.875, 2.859, 2.027], [1.874, 1.179, 6.971], [5.063, 0.04, 11.207], [7.879, 7.105, 1.218], [9.784, 4.759, 4.612]], "O": [[4.348, 2.094, 8.41], [4.493, 4.494, 9.05], [7.21, 0.497, 9.775], [7.076, 3.003, 7.694], [3.927, 9.05, 9.826], [7.019, 9.318, 10.973], [2.639, 3.833, 7.226], [9.505, 8.427, 10.732], [7.014, 4.549, 0.497], [2.606, 5.717, 2.095], [10.857, 1.532, 2.705], [0.104, 6.297, 8.89], [8.801, 0.333, 3.583], [7.614, 0.246, 1.114], [11.104, 3.196, 0.569], [8.579, 3.325, 9.728], [5.075, 7.422, 8.197], [0.012, 9.53, 4.385], [2.636, 8.311, 7.392], [7.27, 4.024, 5.186], [11.028, 5.208, 2.151], [7.485, 7.799, 7.018], [11.173, 0.406, 9.125], [0.53, 7.205, 0.105], [2.434, 2.539, 4.743], [8.901, 10.16, 8.342], [1.645, 4.947, 10.82], [0.629, 9.601, 10.466], [8.299, 9.321, 2.503], [10.785, 10.566, 6.628], [7.804, 5.285, 2.864], [4.789, 8.944, 3.117], [10.923, 9.24, 1.666], [6.329, 11.007, 3.296], [8.711, 9.252, 5.359], [4.234, 4.537, 0.416], [9.477, 3.874, 7.191], [4.064, 10.685, 7.573], [6.769, 5.507, 7.434], [9.914, 2.122, 5.155], [0.558, 3.641, 6.145], [5.013, 3.849, 6.46], [0.712, 0.682, 0.499], [10.772, 7.964, 6.529], [4.38, 11.106, 5.07], [3.801, 6.893, 4.121], [1.595, 8.062, 2.924], [6.562, 0.082, 7.226], [8.547, 2.88, 3.087]], "Si": [[7.295, 8.433, 5.526], [5.251, 7.372, 3.408], [2.917, 3.023, 3.311], [10.981, 8.627, 0.178], [6.674, 10.889, 11.114], [4.128, 3.563, 7.782], [10.241, 3.595, 5.786], [6.577, 4.14, 6.633], [3.572, 7.928, 8.654], [8.284, 4.24, 3.955], [10.82, 5.795, 3.674], [3.897, 10.547, 10.363], [6.624, 6.943, 8.187], [9.566, 1.724, 3.622], [10.145, 0.046, 7.957], [5.315, 10.099, 4.123], [8.324, 7.724, 2.814], [6.904, 5.726, 1.549], [0.979, 11.182, 10.304], [5.253, 10.658, 6.511], [4.176, 4.985, 1.974], [1.866, 2.67, 6.287], [10.296, 9.243, 5.718], [7.772, 10.83, 2.595], [7.888, 7.95, 10.919], [0.021, 8.519, 3.083], [8.65, 2.907, 8.205], [7.763, 0.177, 8.292], [1.188, 6.388, 10.06], [2.28, 6.659, 3.479], [0.525, 1.991, 1.434]]}}, "structure_relaxed_by_dft": {"cubic_cell_side_angstrom": 11.154, "positions_angstrom": {"Al": [[3.421, 5.141, 10.187], [1.163, 4.346, 1.275], [3.074, 0.898, 8.183]], "Ca": [[9.467, 7.554, 8.325], [9.169, 4.033, 0.618], [1.277, 6.351, 6.793], [2.017, 10.223, 6.107], [6.054, 3.074, 10.192]], "N": [[2.563, 0.155, 9.779], [7.422, 6.982, 9.469], [4.386, 3.776, 3.126], [2.743, 6.673, 9.483], [9.917, 7.3, 3.286], [5.846, 9.381, 5.499], [1.09, 5.984, 4.43], [6.914, 7.537, 3.979], [8.952, 1.315, 7.797], [5.301, 6.233, 2.057], [1.959, 2.775, 2.047], [1.814, 1.228, 6.973], [5.037, 0.05, 0.049], [7.808, 7.073, 1.189], [9.688, 4.8, 4.642]], "O": [[4.284, 2.124, 8.47], [4.543, 4.551, 8.973], [7.099, 0.525, 9.664], [7.04, 3.044, 7.752], [3.957, 8.994, 9.761], [7.001, 9.286, 10.883], [2.624, 3.886, 7.237], [9.438, 8.339, 10.611], [6.919, 4.47, 0.534], [2.586, 5.619, 2.098], [10.901, 1.435, 2.783], [0.104, 6.249, 8.807], [8.706, 0.395, 3.586], [7.63, 0.306, 1.06], [11.127, 3.035, 0.592], [8.565, 3.263, 9.793], [4.987, 7.389, 8.034], [0.022, 9.492, 4.338], [2.559, 8.315, 7.354], [7.256, 3.831, 5.142], [10.949, 5.058, 2.173], [7.419, 7.803, 6.948], [11.077, 0.378, 9.137], [0.496, 7.085, 0.135], [2.457, 2.605, 4.775], [8.808, 10.112, 8.261], [1.647, 4.868, 10.743], [0.658, 9.453, 10.352], [8.251, 9.306, 2.465], [10.732, 10.506, 6.6], [7.723, 5.251, 2.853], [4.728, 8.915, 3.036], [10.847, 9.192, 1.612], [6.255, 10.986, 3.194], [8.65, 9.246, 5.287], [4.197, 4.441, 0.399], [9.418, 3.916, 7.229], [4.026, 10.676, 7.497], [6.684, 5.516, 7.212], [9.858, 2.166, 5.162], [0.554, 3.714, 6.136], [4.987, 3.707, 6.408], [0.777, 0.531, 0.581], [10.671, 7.895, 6.455], [4.304, 11.093, 4.977], [3.783, 6.86, 4.103], [1.602, 8.015, 2.864], [6.511, 0.184, 7.098], [8.666, 2.927, 2.974]], "Si": [[7.235, 8.423, 5.455], [5.206, 7.35, 3.353], [2.989, 2.996, 3.334], [10.903, 8.522, 0.145], [6.648, 10.849, 11.029], [4.118, 3.568, 7.765], [10.161, 3.645, 5.81], [6.542, 4.064, 6.573], [3.521, 7.896, 8.589], [8.248, 4.216, 3.931], [10.752, 5.761, 3.656], [3.899, 10.481, 10.326], [6.536, 6.904, 8.064], [9.58, 1.72, 3.63], [10.078, 0.059, 7.929], [5.246, 10.08, 4.035], [8.27, 7.703, 2.765], [6.839, 5.703, 1.519], [0.989, 11.046, 10.263], [5.196, 10.661, 6.416], [4.171, 4.92, 1.95], [1.843, 2.721, 6.3], [10.226, 9.201, 5.667], [7.727, 10.815, 2.55], [7.815, 7.884, 10.809], [0.029, 8.478, 3.03], [8.621, 2.924, 8.252], [7.694, 0.219, 8.191], [1.161, 6.308, 10.0], [2.271, 6.616, 3.45], [0.636, 1.864, 1.487]]}}, "run_times": ["melt and quench on the learned potential PET-MAD-S 1.6 (with VASP's single points, to correct its pressure), 6 runs (100 to 103 atoms): 5,141 to 6,643 s each on 4 vCPUs (AMD EPYC, Intel Xeon).", "r²SCAN+rVV10 relaxation in VASP, 6 runs (100 to 103 atoms): 219 to 1,248 s each on 16 vCPUs (AMD EPYC, Intel Xeon).", "r²SCAN response to a field in VASP, 4 runs (100 atoms): 881 to 1,509 s each on 16 vCPUs (AMD EPYC, Intel Xeon).", "r²SCAN+rVV10 force constants in VASP, 4 runs (100 atoms): 496 to 517 s each on 16 vCPUs (AMD EPYC, Intel Xeon).", "r²SCAN+rVV10 elastic constants in VASP, 6 runs (100 to 103 atoms): 678 to 1,760 s each on 16 vCPUs (AMD EPYC, Intel Xeon).", "HSE06 levels in VASP, 4 runs (100 atoms): 138 to 227 s each on 16 vCPUs (AMD EPYC, Intel Xeon).", "r²SCAN optical spectrum in VASP, 4 runs (100 atoms): 546 to 770 s each on 16 vCPUs (AMD EPYC).", "r²SCAN response to a field in VASP (again, by damped steps, as the Born charges had missed their sum rule), 2 runs (100 atoms): 1,674 to 3,768 s each on 16 vCPUs (AMD EPYC)."]}